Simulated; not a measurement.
{"material": "amorphous Si₁₈Te₈₂", "nominal_atomic_percent": {"Si": 18.0, "Te": 82.0}, "how_its_cells_were_made": "A learned potential (a NEP) cooled 6 melts of about 100 atoms (starting temperature 1200 K) at 0.7 K/ps, under 0.3 GPa, and another, PET-MAD, annealed them. VASP, in r²SCAN+rVV10 without spin, then relaxed each glass's atoms and volume at 0 K. The melts were cooled under a load, which was chosen to bring six trial glasses near their measured densities. So fast a quench leaves more disorder than a real glass has, and the composition may really crystallise or unmix.", "cells": 6, "density": {"method": "The volume that VASP's r²SCAN+rVV10 gave after the learned potential's quench.", "known_error": "It was about 4% under the measured density in 32 chalcogenide glasses and films.", "g_per_cm3": 5.05}, "thermal_conductivity": {"method": "Calculated by the harmonic theory of Allen and Feldman, in r²SCAN+rVV10 without spin, by our plane-wave PAW DFT code. That relaxed each cell's atoms again at its volume, to 0.003 eV/Å, and found its force constants by perturbation theory, at 300 eV and Γ. They were interpolated to 4×4×4 wavevectors, with the long-ranged forces of the Born charges. Those forces are left out in cells 1, 4 and 6, where the filled and empty levels at that k-point, which may be a defect's, lie within 0.5 eV, and the levels there are smeared by 0.05 eV. A mode's diffusivity sums its couplings to the others by the heat flux, and we gave that sum's delta function a Gaussian's standard deviation of 0.28 to 0.29 meV, which is four spacings of the lower half of the modes. The modes have Bose–Einstein statistics, and the structure is frozen at every temperature. Anharmonicity, the long free paths of sound waves, any electrons' heat and a film's interfaces are left out.", "known_error": "It usually reads low, and it failed its check on changes. For about 35 chalcogenide glasses and films at room temperature, it gave a median of about 0.75 of the measured value, and 0.6 to 1.15 for eight in ten. Most bulk selenides read about 0.7, as did Ge₂Sb₂Te₅, the best-measured film, while one laboratory's films and two Te-rich glasses mostly read high. It followed the changes among bulk Ge–Ga–Se glasses, but among like tellurides it did worse than assuming none. Other temperatures are unchecked, and many such glasses soften or crystallise below 600 K.", "numerical_tests": "In tests on about ten chalcogenide cells, another k-point moved the value at 300 K by up to 4%, and the recommended 500 eV by about 1% at most. Leaving out the Born charges' forces lowered it by 2 to 6%. VASP's force constants, with our own sum, gave 7% more in one cell. Twice the atoms moved GeSe₂'s by −1 ± 3%.", "cautions": ["Some of these results are doubtful; see the notes after them."], "at_300_k_w_per_m_k": 0.125, "its_standard_error_over_the_cells": 0.006, "by_cell_at_300_k_w_per_m_k": {"1": 0.11, "2": 0.123, "3": 0.123, "4": 0.128, "5": 0.152, "6": 0.113}, "thermal_diffusivity_at_300_k_mm2_per_s": 0.114, "by_temperature_w_per_m_k": {"100 K": 0.118, "150 K": 0.122, "200 K": 0.124, "250 K": 0.124, "300 K": 0.125, "400 K": 0.125, "500 K": 0.126, "600 K": 0.126}, "notes_on_the_results": {"cautions": ["In cells 4, 5 and 6, some interpolated modes away from Γ are imaginary, and are left out.", "In cells 4, 5 and 6, halving or doubling the Gaussian changes the value at 300 K by 11 to 27%.", "In cells 4, 5 and 6, halving or doubling the Gaussian changes the value at 100 K by 12 to 28%."]}}, "minimum_thermal_conductivity": {"method": "Cahill and Pohl's formula, for comparison, with the speeds of sound from Voigt's averages of VASP's r²SCAN+rVV10 elastic constants. For those a learned potential proposed how the ions follow a strain.", "known_error": "It reads high. For about 35 chalcogenides, the value at 300 K was a median 1.3 times the measured one, and 1.1 to 2.1 for eight in ten. Such cells' Young's moduli average about 14% under the measured ones, so the speeds are probably a little low.", "longitudinal_and_transverse_speeds_km_per_s": [2.15, 1.16], "at_300_k_w_per_m_k": 0.22, "at_high_temperature_w_per_m_k": 0.23}, "thermodynamics": {"method": "Our harmonic sums over the same r²SCAN+rVV10 modes of our DFT code, at constant volume.", "known_error": "They weren't checked against measurements. They leave out anharmonicity, expansion, the glass transition and the configurational entropy.", "heat_capacity_j_per_g_k": {"100 K": 0.17, "150 K": 0.193, "200 K": 0.205, "250 K": 0.212, "300 K": 0.216, "400 K": 0.221, "500 K": 0.223, "600 K": 0.224}, "vibrational_entropy_at_300_k_j_per_k_and_mole_of_atoms": 46.2, "zero_point_energy_mev_per_atom": 24.0}, "vibrations": {"method": "Our sums over the same harmonic r²SCAN+rVV10 modes and Allen–Feldman diffusivities of our DFT code, with the cells pooled. A participation ratio is 1 where all atoms share a mode's energy equally.", "known_error": "They weren't checked against measurements. In four cells of various glasses, VASP's wavenumbers agreed within about 5 cm⁻¹ (root mean square). So small a cell describes the lowest band poorly, and overstates a localised mode's participation ratio.", "columns": ["per cent of the modes", "their mean diffusivity in mm²/s", "per cent of the conductivity at 300 K", "their mean participation ratio at Γ", "per cent of the infrared intensity at Γ, by the Born charges of cells 2, 3 and 5"], "by_wavenumber_per_cm": {"0 to 50": [23.8, 0.285, 62.2, 0.42, 5.9], "50 to 100": [33.8, 0.104, 31.9, 0.37, 14.1], "100 to 150": [15.0, 0.026, 3.5, 0.14, 15.5], "150 to 200": [9.3, 0.012, 1.0, 0.08, 4.2], "200 to 250": [0.5, 0.0, 0.0, 0.04, 0.6], "250 to 300": [1.1, 0.003, 0.0, 0.03, 5.9], "300 to 350": [8.9, 0.014, 0.9, 0.05, 33.7], "350 to 400": [6.9, 0.011, 0.5, 0.05, 19.7], "400 to 450": [0.2, 0.001, 0.0, 0.03, 0.1], "450 to 500": [0.4, 0.0, 0.0, 0.02, 0.2]}}, "dielectric_response": {"method": "Perturbation theory in r²SCAN+rVV10 by our DFT code, on one shifted k-point, with the ions' part from the harmonic modes at Γ. One soft mode can dominate that part in a cell, so these are medians over cells 2, 3 and 5.", "known_error": "These weren't checked against measurements, and defect levels in a quenched cell's gap can inflate them. In 99 chalcogenide cells the electronic constant was a median 6% above that of a method in VASP, and the static one 9%. In cells 2, 3 and 5, the program warned that the k-points may be too few for this response.", "electronic_dielectric_constant": 13.8, "static_dielectric_constant": 27.4, "mean_born_charges_e": {"Si": 2.09, "Te": -0.46}}, "run_times": ["r²SCAN+rVV10 relaxation, perturbation theory and Allen–Feldman sums in our DFT code, 3 runs (100 atoms): 3,186 to 3,308 s each on 16 vCPUs (AMD EPYC).", "r²SCAN+rVV10 relaxation, perturbation theory with a field and Allen–Feldman sums in our DFT code, 3 runs (100 atoms): 2,757 to 3,113 s each on 16 vCPUs (AMD EPYC)."]}